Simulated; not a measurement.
{"material": "amorphous SiO₂/largely crystalline HfO₂ with an oxide layer of 50% Ba and 50% Rb", "family": "dipole layers between amorphous silica and largely crystalline hafnia", "design": {"dopant": "Ba", "codopant": "Rb", "share": 50}, "added_cations_1e14_per_cm2": {"Ba": 3.63, "Rb": 3.63}, "method": "Learned potentials made this structure. NEP89 quenched the two films, and PET-MAD relaxed them, and then, with every mass set to 25 u, melted the middle of the stack at 5000 K, held it at 3200 K for 4.5 ps, cooled it to 1400 K in 9 ps and then to 100 K, and relaxed it. r²SCAN at 500 eV (PAW, Γ point, dipole correction) then relaxed it for up to 12 steps, towards 0.12 eV/Å. Atoms tagged 0 stayed where the potentials put them, and those tagged 2 moved as one body. The undoped stacks' and crystalline oxides' values were calculated beforehand in the DFT code, with the same PAW files. A threshold shift is the vacuum step of a blank, which is the same stack with a layer of HfO₂, less this stack's.", "check_against_measurements": "This method missed its check: for six elements, differences between mean shifts were 0.32 V off, where 0.25 was allowed and predicting no change gives 0.44. That supports a large change's direction, and not its size. The other quantities are unchecked. No measured shift was compared for Ba. No measured shift was compared for Rb.", "limits": "There is no silicon channel, gate metal or fixed charge, and the layer was put at the interface by hand. The potentials have no explicit long-range electrostatics. PET-MAD's energies favour large dipoles more than r²SCAN's do, so it probably exaggerates differences between layers. The slab's free faces can set its gap. The melt's height is fixed by an assumed volume for each oxide, which the added thickness mostly repeats.", "note": "This is one small glass. Its step scatters from glass to glass by 0.6 to 1.2 V, depending on the layer, so only the mean of many is a prediction. A state's shares are as the DFT code divides it among the atoms, and another division would give other shares.", "zero_of_the_shifts": "The blank only adds HfO₂ to HfO₂, which should shift nothing, yet its vacuum step lies 0.26 ± 0.05 V from that of the stack with no layer, for an unknown cause. So the zero of these shifts is unsure by about that much, and those from the blank were mostly more negative than the measured ones.", "threshold_shift_of_all_cells_V": {"mean": -1.64, "standard_error": 0.106, "cells": 126, "mean_from_the_stack_with_no_layer": -1.378}, "r2SCAN": {"vacuum_step_hafnia_less_silica_eV": 1.132, "slab_gap_eV": 2.836, "highest_filled_state_shares": {"Si": 0.0, "O": 0.94, "Hf": 0.04, "Rb": 0.0, "Ba": 0.01}, "lowest_empty_state_shares": {"Si": 0.23, "O": 0.68, "Hf": 0.0, "Rb": 0.06, "Ba": 0.02}, "threshold_shift_V": -2.528, "largest_force_left_eV_per_angstrom": 0.12, "dopants": {"Ba": {"effective_coordination_number": 5.34, "oxygen_bond_angstrom": 2.669, "share_of_its_oxygens_on_Si": 0.19, "share_of_its_oxygens_on_Hf": 0.81}, "Rb": {"effective_coordination_number": 5.36, "oxygen_bond_angstrom": 2.964, "share_of_its_oxygens_on_Si": 0.7, "share_of_its_oxygens_on_Hf": 0.3}}, "Si_O_Si_bridges": 46, "oxygens_on_one_Si": 4, "O_O_bonds": 0}, "structure_from_the_learned_potentials": {"cell_angstrom": [10.5, 10.5, 29.0], "elements": "Si O O Si O O O O O O O O O O Si O O O O Si O Si O Si O O O Si O O Si O Si Si O O O O O Si O O Si Si Si Si Si O O O O O O Si Si O O O Si Si Si Si O O O O O O Si Si O O O O Hf O O Hf Hf O O Hf O O O O O Hf Hf O O Hf Hf O O Hf O O O O O Hf O O O Hf Hf Hf O O Hf O O O Hf O O O O O O O O Hf O Hf Hf Hf Hf O O O O O O O O Hf Hf Hf Hf O O O Rb Ba Rb Rb O Ba O O Ba O Ba O O Rb", "tags": "10011111001101001000000010101101100110010001010000011001001111001111100122122122222111111222112121112121222112121222112211221121211122121222111111111111111111", "positions_angstrom": [[5.405, 5.317, 9.714], [6.033, 1.217, 6.071], [3.886, 8.082, 8.387], [3.188, 4.388, 11.715], [1.729, 1.073, 12.15], [0.647, 6.6, 11.557], [10.039, 0.917, 9.531], [6.77, 4.501, 10.284], [4.447, 2.524, 7.798], [1.002, 2.716, 5.034], [3.637, 2.858, 12.08], [8.066, 2.214, 11.118], [8.086, 0.843, 7.757], [1.385, 7.943, 9.474], [3.244, 1.565, 8.327], [6.092, 9.52, 7.603], [1.554, 4.178, 11.303], [9.304, 9.105, 7.806], [6.905, 5.936, 5.8], [1.547, 9.244, 5.638], [5.449, 5.414, 8.05], [9.769, 4.477, 8.267], [0.288, 3.91, 7.167], [2.596, 6.413, 5.761], [6.03, 10.411, 14.364], [10.462, 9.365, 5.359], [8.18, 10.122, 10.132], [6.982, 0.121, 6.773], [3.398, 5.299, 12.954], [4.028, 4.698, 10.285], [2.14, 1.703, 5.649], [9.314, 4.574, 11.365], [4.796, 8.068, 11.149], [4.805, 9.402, 8.574], [7.857, 9.764, 5.705], [8.844, 3.427, 9.038], [3.193, 7.784, 11.279], [8.753, 5.523, 7.577], [1.642, 5.239, 5.163], [3.195, 1.401, 11.555], [5.622, 3.816, 5.898], [9.032, 7.354, 5.742], [8.516, 5.862, 6.013], [8.998, 0.886, 10.855], [4.952, 2.414, 6.247], [0.681, 10.468, 12.717], [9.152, 8.893, 6.17], [4.192, 6.049, 5.742], [2.104, 0.169, 5.097], [2.278, 7.878, 5.056], [9.487, 4.816, 5.152], [2.994, 1.636, 9.928], [0.922, 9.094, 11.843], [5.515, 5.344, 6.414], [2.284, 7.912, 8.138], [5.203, 9.293, 10.127], [2.138, 6.531, 7.316], [2.01, 1.713, 7.285], [9.003, 10.44, 8.707], [1.599, 7.864, 11.08], [0.335, 5.135, 10.918], [8.177, 3.706, 10.485], [3.814, 0.082, 8.165], [1.738, 9.137, 7.242], [0.149, 5.322, 9.328], [9.703, 0.567, 12.232], [5.571, 6.775, 10.462], [4.298, 0.392, 12.181], [4.798, 9.869, 13.463], [0.465, 4.179, 5.576], [3.65, 2.209, 5.3], [5.364, 8.52, 12.581], [7.305, 10.077, 23.899], [2.057, 3.066, 23.917], [7.27, 8.493, 19.806], [2.057, 10.07, 23.905], [4.5, 6.563, 23.966], [2.276, 8.391, 19.824], [5.929, 3.066, 22.425], [9.744, 3.07, 23.963], [7.304, 3.073, 23.893], [0.684, 10.071, 22.433], [9.746, 6.573, 23.957], [6.567, 6.181, 16.725], [0.917, 1.263, 18.354], [9.015, 7.935, 18.885], [1.024, 3.133, 20.303], [10.15, 3.01, 18.7], [7.45, 4.588, 19.859], [2.057, 6.573, 23.915], [4.5, 3.06, 23.961], [0.686, 3.072, 22.442], [2.575, 4.854, 19.684], [7.869, 3.962, 14.934], [10.069, 4.82, 22.147], [7.422, 1.266, 19.814], [2.093, 8.318, 21.953], [0.885, 10.014, 20.353], [6.142, 10.107, 20.399], [3.425, 2.802, 19.467], [7.341, 8.32, 21.948], [8.216, 4.87, 16.579], [10.068, 8.322, 22.141], [1.281, 4.906, 18.222], [2.096, 4.823, 21.96], [8.599, 8.321, 23.53], [3.349, 1.313, 23.538], [10.019, 10.029, 18.54], [3.524, 6.823, 19.675], [7.343, 4.828, 21.944], [2.214, 1.234, 19.852], [4.5, 10.063, 23.963], [9.116, 5.092, 18.824], [9.746, 10.071, 23.956], [8.596, 1.321, 23.527], [7.34, 1.321, 21.941], [1.07, 8.38, 18.163], [6.482, 6.5, 20.09], [10.068, 1.324, 22.143], [4.813, 1.314, 22.142], [3.768, 7.565, 16.833], [6.177, 8.521, 18.124], [4.818, 4.817, 22.15], [3.349, 8.313, 23.539], [6.096, 3.068, 20.302], [5.053, 6.772, 17.995], [8.596, 4.82, 23.53], [10.41, 6.585, 18.375], [5.93, 10.066, 22.431], [8.686, 2.993, 20.172], [6.21, 1.239, 18.202], [0.96, 6.6, 20.262], [2.093, 1.325, 21.953], [4.816, 8.314, 22.148], [4.23, 4.881, 18.308], [7.306, 6.572, 23.909], [8.936, 1.356, 18.372], [0.687, 6.571, 22.438], [5.935, 6.567, 22.436], [3.352, 4.814, 23.543], [5.077, 2.978, 18.198], [9.696, 3.401, 16.797], [3.269, 10.091, 19.32], [9.653, 6.411, 16.446], [8.349, 7.39, 10.211], [1.554, 8.371, 15.473], [10.395, 3.206, 13.976], [5.559, 3.025, 13.954], [8.594, 10.081, 19.994], [7.979, 1.441, 16.074], [9.393, 9.774, 16.712], [4.434, 2.463, 16.479], [7.661, 8.257, 15.816], [6.936, 3.909, 17.972], [4.428, 10.257, 16.876], [3.53, 9.516, 14.359], [0.564, 10.298, 14.256], [2.958, 4.77, 15.773]]}, "structure_after_r2SCAN": {"cell_angstrom": [10.5, 10.5, 29.0], "elements": "Si O O Si O O O O O O O O O O Si O O O O Si O Si O Si O O O Si O O Si O Si Si O O O O O Si O O Si Si Si Si Si O O O O O O Si Si O O O Si Si Si Si O O O O O O Si Si O O O O Hf O O Hf Hf O O Hf O O O O O Hf Hf O O Hf Hf O O Hf O O O O O Hf O O O Hf Hf Hf O O Hf O O O Hf O O O O O O O O Hf O Hf Hf Hf Hf O O O O O O O O Hf Hf Hf Hf O O O Rb Ba Rb Rb O Ba O O Ba O Ba O O Rb", "tags": "10011111001101001000000010101101100110010001010000011001001111001111100122122122222111111222112121112121222112121222112211221121211122121222111111111111111111", "positions_angstrom": [[5.459, 5.281, 9.709], [6.033, 1.217, 6.071], [3.886, 8.082, 8.387], [3.198, 4.372, 11.676], [1.8, 0.99, 12.014], [0.688, 6.558, 11.539], [10.04, 0.858, 9.526], [6.792, 4.439, 10.281], [4.447, 2.524, 7.798], [1.002, 2.716, 5.034], [3.647, 2.859, 12.132], [8.134, 2.192, 11.132], [8.086, 0.843, 7.757], [1.418, 7.985, 9.496], [3.244, 1.565, 8.327], [6.092, 9.52, 7.603], [1.583, 4.13, 11.204], [9.304, 9.105, 7.806], [6.905, 5.936, 5.8], [1.547, 9.244, 5.638], [5.449, 5.414, 8.05], [9.769, 4.477, 8.267], [0.288, 3.91, 7.167], [2.596, 6.413, 5.761], [6.338, 10.357, 14.093], [10.462, 9.365, 5.359], [8.16, 10.1, 10.156], [6.982, 0.121, 6.773], [3.311, 5.356, 12.869], [4.08, 4.658, 10.272], [2.14, 1.703, 5.649], [9.344, 4.578, 11.345], [4.827, 8.022, 11.093], [4.805, 9.402, 8.574], [7.857, 9.764, 5.705], [8.878, 3.405, 9.04], [3.236, 7.762, 11.258], [8.753, 5.523, 7.577], [1.642, 5.239, 5.163], [3.285, 1.402, 11.536], [5.622, 3.816, 5.898], [9.032, 7.354, 5.742], [8.516, 5.862, 6.013], [9.028, 0.848, 10.864], [4.952, 2.414, 6.247], [0.772, 10.46, 12.714], [9.152, 8.893, 6.17], [4.192, 6.049, 5.742], [2.104, 0.169, 5.097], [2.278, 7.878, 5.056], [9.487, 4.816, 5.152], [3.068, 1.688, 9.921], [0.983, 8.993, 11.99], [5.515, 5.344, 6.414], [2.284, 7.912, 8.138], [5.219, 9.275, 10.107], [2.138, 6.531, 7.316], [2.01, 1.713, 7.285], [8.968, 10.4, 8.723], [1.638, 7.83, 11.099], [0.359, 5.111, 10.875], [8.219, 3.687, 10.492], [3.814, 0.082, 8.165], [1.738, 9.137, 7.242], [0.182, 5.32, 9.293], [9.754, 0.445, 12.212], [5.63, 6.744, 10.434], [4.428, 0.41, 12.106], [5.01, 9.859, 13.346], [0.465, 4.179, 5.576], [3.65, 2.209, 5.3], [5.484, 8.462, 12.485], [7.76, 9.701, 23.685], [2.512, 2.69, 23.702], [7.719, 8.116, 19.628], [2.512, 9.694, 23.69], [4.955, 6.187, 23.751], [2.726, 8.015, 19.626], [6.384, 2.69, 22.21], [10.199, 2.694, 23.748], [7.759, 2.697, 23.678], [1.139, 9.695, 22.218], [10.201, 6.197, 23.742], [6.972, 5.827, 16.525], [1.375, 0.905, 18.142], [9.406, 7.578, 18.577], [1.477, 2.77, 20.076], [10.586, 2.637, 18.497], [7.883, 4.22, 19.652], [2.512, 6.197, 23.7], [4.955, 2.685, 23.746], [1.141, 2.696, 22.227], [3.009, 4.467, 19.486], [8.308, 3.669, 14.69], [10.524, 4.445, 21.933], [7.858, 0.892, 19.583], [2.548, 7.942, 21.738], [1.329, 9.648, 20.129], [6.593, 9.74, 20.17], [3.882, 2.426, 19.265], [7.796, 7.944, 21.733], [8.613, 4.52, 16.371], [10.523, 7.946, 21.927], [1.722, 4.54, 18.009], [2.551, 4.447, 21.745], [9.054, 7.945, 23.315], [3.804, 0.937, 23.323], [10.498, 9.678, 18.39], [3.969, 6.456, 19.489], [7.798, 4.452, 21.729], [2.672, 0.876, 19.652], [4.955, 9.687, 23.749], [9.549, 4.745, 18.626], [10.201, 9.695, 23.741], [9.051, 0.945, 23.312], [7.795, 0.946, 21.727], [1.508, 8.004, 17.977], [6.923, 6.127, 19.879], [10.523, 0.948, 21.928], [5.268, 0.938, 21.927], [4.18, 7.24, 16.665], [6.596, 8.155, 17.955], [5.273, 4.441, 21.936], [3.804, 7.937, 23.324], [6.549, 2.687, 20.076], [5.454, 6.425, 17.825], [9.051, 4.445, 23.315], [10.852, 6.211, 18.173], [6.385, 9.691, 22.216], [9.13, 2.617, 19.937], [6.672, 0.899, 17.947], [1.389, 6.235, 20.038], [2.548, 0.95, 21.739], [5.272, 7.939, 21.933], [4.663, 4.524, 18.119], [7.761, 6.196, 23.694], [9.391, 0.963, 18.137], [1.142, 6.196, 22.224], [6.39, 6.191, 22.221], [3.807, 4.438, 23.329], [5.517, 2.626, 17.976], [10.111, 3.057, 16.6], [3.705, 9.724, 19.116], [10.078, 6.048, 16.224], [8.172, 7.684, 11.744], [1.808, 8.331, 15.37], [11.017, 3.206, 14.007], [5.903, 2.755, 13.854], [9.044, 9.704, 19.792], [8.678, 1.058, 15.725], [10.033, 9.379, 16.499], [4.76, 2.143, 16.3], [8.146, 7.914, 15.925], [7.364, 3.571, 17.754], [4.896, 9.933, 16.743], [3.774, 9.524, 14.279], [0.705, 10.473, 14.261], [3.354, 4.559, 15.642]]}, "run_times": ["melt and quench of 2 cells with the learned potential PET-MAD, 64 runs (158 atoms): 2,030 to 7,822 s each on 4 vCPUs (AMD EPYC, Intel Xeon).", "r²SCAN relaxation, 126 runs (158 atoms): 132 to 1,208 s each on 16 vCPUs (AMD EPYC, Intel Xeon).", "HSE06 single point, 4 runs (158 atoms): 403 to 913 s each on 16 vCPUs (AMD EPYC, Intel Xeon)."]}